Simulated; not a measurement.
{"formula": "Mg3RhZn8", "space_group": "R3m", "property": "relaxed structure and formation energy", "method": {"name": "r²SCAN", "program": "dft", "known_error": "On alloys and other crystals with few anions or none in our tests, it missed measured formation enthalpies by 0.05 eV per atom and volumes by 1.5% on average. Its competing phases and elements may have used any of our builds. Put on one zero, their energies agreed within 0.13 meV per atom in nine of ten, but about one magnetic run in fifty ended in another state."}, "notes": ["A learned potential took the relaxation's first steps, and DFT finished it. No distortion of lower symmetry was looked for, except any that an order of spins or orbitals brings, so the crystal may be unstable against one.", "The hull is built from a list of measured and predicted phases of these elements, in the same method. Most of those were relaxed by a learned potential and then loosely by DFT, which in a few left the potential's cell as it was.", "In our tests the cohesive energies of 22 transition metals missed by 0.4 eV per atom on average, and a compound carries its elements' errors in proportion.", "The states at the Fermi level are averaged over about 0.1 eV.", "A label such as Mg1 counts that element's sites, in the structure's order.", "The formation energy is relative to hcp Mg, fcc Rh and hcp Zn.", "Our list of phases has no other structure of this formula, so none was compared."], "structure": {"cell": {"a": 5.032, "c": 24.699}, "sites": [["Mg", "3a", 0, 0, 0], ["Mg", "3a", 0, 0, 0.1292], ["Mg", "3a", 0, 0, 0.5125], ["Rh", "3a", 0, 0, 0.6296], ["Zn", "3a", 0, 0, 0.3165], ["Zn", "3a", 0, 0, 0.8164], ["Zn", "9b", 0.1665, 0.8335, 0.9024], ["Zn", "9b", 0.1688, 0.8312, 0.3976]], "relaxed_in": "r²SCAN", "before_relaxation": {"source": "a calculated one from the Alexandria database", "space_group": "R3m", "cell": {"a": 5.101, "c": 25.006}, "sites": [["Mg", "3a", 0, 0, 0], ["Mg", "3a", 0, 0, 0.1296], ["Mg", "3a", 0, 0, 0.5127], ["Rh", "3a", 0, 0, 0.6305], ["Zn", "3a", 0, 0, 0.3166], ["Zn", "3a", 0, 0, 0.8167], ["Zn", "9b", 0.1665, 0.8335, 0.9024], ["Zn", "9b", 0.1687, 0.8313, 0.3977]]}}, "values": {"formation_energy_eV_per_atom": -0.215, "energy_above_hull_meV_per_atom": 40, "cohesive_energy_eV_per_atom": 2.08, "band_gap_eV": 0.0, "states_at_fermi_level_per_eV_per_atom": 0.21, "unenhanced_sommerfeld_coefficient_mJ_per_K2_per_mol_of_atoms": 0.48, "density_g_per_cm3": 6.43, "volume_Å3_per_atom": 15.04, "magnetic_order": "none", "dimensions_of_bonding": 3, "is_polar": true, "nearest_neighbours_Å": {"Zn–Zn": 2.47, "Mg–Zn": 2.81, "Rh–Zn": 2.88}, "neighbours": {"Mg1": "12 Zn (3 at 2.81, 3 at 2.93 and 6 at 2.97 Å), 3 Rh at 3.05 Å and 1 Mg at 3.19 Å", "Mg2": "12 Zn (3 at 2.95, 6 at 2.98 and 3 at 3.01 Å) and 4 Mg (3 at 3.16 and 1 at 3.19 Å)", "Mg3": "12 Zn (6 at 2.88, 3 at 2.99 and 3 at 3.20 Å), 1 Rh at 2.89 Å and 3 Mg at 3.16 Å", "Rh": "12 Zn (3 at 2.88, 6 at 2.93 and 3 at 2.95 Å) and 4 Mg (1 at 2.89 and 3 at 3.05 Å)", "Zn1": "6 Zn (3 at 2.47 and 3 at 2.48 Å), 3 Mg at 2.93 Å and 3 Rh at 2.95 Å [icosahedron]", "Zn2": "6 Zn (3 at 2.55 and 3 at 2.57 Å) and 6 Mg (3 at 2.95 and 3 at 2.99 Å) [icosahedron]", "Zn3": "6 Zn at 2.47 to 2.57 Å, 4 Mg (1 at 2.81, 2 at 2.88 and 1 at 3.01 Å) and 2 Rh at 2.93 Å [icosahedron]", "Zn4": "6 Zn (3 at 2.48 and 3 at 2.55 Å), 1 Rh at 2.88 Å and 5 Mg (2 at 2.97, 2 at 2.98 and 1 at 3.20 Å) [icosahedron]"}, "lowest_mixture_of_other_formulas": [{"formula": "MgZn2", "space_group": "P6_3/mmc", "share_of_atoms": 0.481, "formation_energy_eV_per_atom": -0.165, "structure_is_from": "the Materials Project"}, {"formula": "Mg2RhZn3", "space_group": "R-3m", "share_of_atoms": 0.269, "formation_energy_eV_per_atom": -0.399, "structure_is_from": "Alexandria"}, {"formula": "Rh2Zn11", "space_group": "I-43m", "share_of_atoms": 0.25, "formation_energy_eV_per_atom": -0.275, "structure_is_from": "the Materials Project"}], "energy_above_that_mixture_meV_per_atom": 40}, "notes_on_the_results": {"notes": ["No lower state came from starting with parallel or opposed spins."]}, "run_times": {"relaxation_and_ground_state": ["The learned potential PET-MAD, first guess at the structure, which DFT may not use (12 atoms): 15 s on 4 vCPUs (Intel Xeon).", "r²SCAN single point, 7 runs (12 atoms): from 12 s (196 k-points, light settings) to 34 s (196 k-points, spin-polarised, light settings) on 4 vCPUs (Intel Xeon), summing to 2.5 min.", "r²SCAN single point, 3 runs (24 atoms, spin-polarised, light settings): from 12 s (98 k-points) to 25 s (128 k-points) on 16 vCPUs (AMD EPYC), summing to 59 s.", "r²SCAN relaxation (12 atoms, 256 k-points, 4 steps): 9 s on 16 vCPUs (AMD EPYC).", "r²SCAN single point with band energies (12 atoms, 256 k-points, bands at 150 k-points): 10 s on 16 vCPUs (AMD EPYC).", "Together these used 32 vCPU-minutes."]}}